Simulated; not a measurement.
{"formula": "Y3Ag3ZrTe8", "space_group": "R-3m", "property": "phonon spectrum", "method": {"name": "harmonic phonons by finite displacements in r²SCAN+rVV10", "program": "Our DFT code for the forces and phonopy 4.13 for the interpolation, with our own scripts for the force constants and sums", "known_error": "In our tests of r²SCAN, 11 of 136 crystals with a measured structure had an imaginary mode, and in 7 crystals whose lowest mode was at 20i to 73i cm⁻¹, VASP's lay within 9 cm⁻¹ of it."}, "notes": ["The force constants are from frozen waves at 4 distinct wavevectors, on a superlattice that is at least 17 Å across.", "The LO–TO splitting is from Born charges and ε∞ found by perturbation theory in our DFT code with r²SCAN.", "The optical frequencies at Γ are without the shift of the longitudinal modes.", "The zone's boundary is listed only where a wave doubles the cell.", "The dispersion's lines are in the reciprocal axes of the conventional cell, and run from Γ up to the wave that doubles the primitive cell. A point with * is interpolated, which is least sure for the lowest branches, and can make a real mode imaginary. At ζ = 0 the longitudinal modes have their shift for that direction.", "A negative frequency is an imaginary one.", "Wavevectors q are in the reciprocal axes of the conventional cell.", "The values leave out spin–orbit coupling.", "The remaining notes are on the crystal's structure and ground state.", "r²SCAN+rVV10 puts Cu's and Ag's filled d levels too high, so such a compound's gap is typically 0.6 to 1.1 eV too narrow, and can close.", "With spin–orbit coupling a gap in r²SCAN+rVV10 is usually too narrow, so it needn't be nearer the real one than the gap without."], "caution": "Some of these results are doubtful; see the notes after them.", "values": {"has_imaginary_modes": true, "most_imaginary_frequency_cm-1": -30, "most_imaginary_at": "Γ", "highest_frequency_cm-1": 197, "optical_frequencies_at_gamma_cm-1": [-30, -30, 10, 20, 33, 33, 35, 35, 49, 60, 67, 67, 70, 70, 71, 91, 91, 92, 92, 93, 93, 93, 94, 95, 95, 96, 106, 106, 124, 128, 128, 131, 131, 131, 131, 139, 146, 146, 175, 186, 186, 186], "highest_longitudinal_frequency_at_gamma_cm-1": 197, "frequencies_at_zone_boundary_cm-1": {"q = (0, 1/2, 1)": [-16, 17, 23, 25, 26, 31, 32, 33, 34, 43, 45, 56, 60, 63, 69, 69, 82, 85, 85, 87, 91, 93, 94, 95, 96, 100, 107, 109, 112, 113, 119, 120, 121, 124, 130, 136, 144, 146, 152, 156, 160, 163, 169, 171, 171], "q = (0, 0, 3/2)": [19, 19, 28, 31, 31, 36, 40, 40, 48, 48, 51, 51, 58, 59, 59, 59, 64, 65, 75, 82, 82, 93, 93, 100, 100, 104, 104, 104, 111, 111, 112, 119, 126, 127, 127, 129, 129, 129, 139, 147, 147, 169, 176, 176, 197], "q = (1/2, 0, 1/2)": [22, 26, 28, 29, 34, 36, 37, 39, 39, 40, 43, 45, 48, 51, 56, 61, 77, 78, 80, 81, 86, 94, 96, 99, 105, 106, 107, 109, 110, 112, 121, 122, 125, 127, 129, 138, 142, 146, 149, 153, 155, 160, 165, 185, 185]}, "dispersion_cm-1": {"(ζ, 0, 0)": {"ζ = 0": [-30, -30, 0, 0, 0, 10, 20, 33, 33, 35, 36, 49, 60, 67, 68, 70, 71, 71, 91, 92, 92, 92, 93, 93, 93, 94, 95, 95, 96, 106, 119, 124, 128, 131, 131, 131, 131, 139, 146, 146, 175, 178, 186, 186, 187], "ζ = 3/4*": [17, 19, 26, 27, 29, 31, 38, 40, 41, 46, 51, 51, 54, 55, 55, 61, 69, 72, 80, 84, 91, 92, 96, 100, 102, 103, 105, 105, 108, 111, 120, 122, 126, 127, 128, 131, 140, 140, 143, 146, 147, 168, 173, 182, 187], "ζ = 3/2": [-16, 17, 23, 25, 26, 31, 32, 33, 34, 43, 45, 56, 60, 63, 69, 69, 82, 85, 85, 87, 91, 93, 94, 95, 96, 100, 107, 109, 112, 113, 119, 120, 121, 124, 130, 136, 144, 146, 152, 156, 160, 163, 169, 171, 171]}, "(ζ, ζ, 0)": {"ζ = 0": [-30, -30, 0, 0, 0, 10, 20, 33, 33, 35, 36, 49, 60, 67, 68, 70, 71, 71, 91, 92, 92, 92, 93, 93, 93, 94, 95, 95, 96, 106, 119, 124, 128, 131, 131, 131, 131, 139, 146, 146, 175, 178, 186, 186, 187], "ζ = 1/3*": [13, 22, 23, 28, 32, 33, 34, 34, 42, 43, 49, 53, 53, 54, 57, 65, 78, 78, 85, 87, 88, 94, 96, 101, 101, 104, 105, 106, 110, 119, 119, 120, 124, 129, 131, 133, 140, 151, 152, 157, 160, 160, 168, 170, 177], "ζ = 1/2": [-16, 17, 23, 25, 26, 31, 32, 33, 34, 43, 45, 56, 60, 63, 69, 69, 82, 85, 85, 87, 91, 93, 94, 95, 96, 100, 107, 109, 112, 113, 119, 120, 121, 124, 130, 136, 144, 146, 152, 156, 160, 163, 169, 171, 171]}, "(0, 0, ζ)": {"ζ = 0": [-30, -30, 0, 0, 0, 10, 22, 33, 33, 35, 35, 49, 67, 67, 70, 70, 71, 73, 91, 91, 92, 92, 93, 93, 93, 94, 95, 95, 96, 106, 106, 124, 128, 128, 131, 131, 131, 131, 139, 146, 146, 182, 186, 186, 197], "ζ = 3/4*": [-10, -10, 13, 13, 20, 29, 36, 36, 37, 39, 39, 56, 62, 62, 65, 65, 65, 71, 82, 85, 85, 93, 93, 97, 97, 100, 104, 104, 105, 105, 106, 122, 128, 128, 128, 130, 130, 130, 139, 147, 147, 176, 181, 181, 197], "ζ = 3/2": [19, 19, 28, 31, 31, 36, 40, 40, 48, 48, 51, 51, 58, 59, 59, 59, 64, 65, 75, 82, 82, 93, 93, 100, 100, 104, 104, 104, 111, 111, 112, 119, 126, 127, 127, 129, 129, 129, 139, 147, 147, 169, 176, 176, 197]}}, "density_of_states": {"bin_width_cm-1": 10, "percent_of_modes": [0, 2, 7, 9, 5, 7, 4, 3, 6, 9, 8, 5, 9, 4, 6, 3, 3, 4, 2, 0], "percent_imaginary": 1.3}, "mean_frequency_cm-1": null, "zero_point_energy_meV_per_atom": null, "vibrational_entropy_J_per_K_mol_atoms": null, "isochoric_heat_capacity_J_per_K_mol_atoms": null}, "structure": {"cell": {"a": 8.616, "c": 21.084}, "sites": [["Ag", "9d", 0.5, 0, 0.5], ["Y", "9e", 0.5, 0, 0], ["Zr", "3a", 0, 0, 0], ["Te", "6c", 0, 0, 0.2474], ["Te", "18h", 0.1605, 0.8395, 0.082]], "relaxed_in": "r²SCAN+rVV10", "starting_structure": "a calculated one from the Alexandria database"}, "ground_state": {"method": "r²SCAN+rVV10", "program": "our DFT code", "energy_above_hull_meV_per_atom": 72, "magnetic_order": "none"}, "notes_on_the_results": {"notes": ["There are imaginary modes at 2 of the 4 wavevectors that were calculated. The lowest calculated mode is 30i cm⁻¹ at Γ. It has 55% of its kinetic energy on Ag, 29% on Te and 16% on Y. Ag moves furthest. So the crystal would distort at 0 K, unless zero-point motion prevents it. Heat can make such a structure stable, which harmonic phonons can't show.", "The sums over the modes don't count as values, since they need every mode to be real. With every imaginary mode, which is 1.3% of all, taken as a real one of the same size, the sums over the zone give a mean frequency of 92 cm⁻¹, a zero-point energy of 17.1 meV per atom, and at 298 K an entropy of 49.9 and a heat capacity of 24.4 J/(K·mol of atoms)."]}, "run_times": {"this_property": ["Our DFT code, r²SCAN+rVV10 single point, 50 runs: from 10 s (15 atoms, 128 k-points) to 3.7 min (30 atoms, 64 k-points) on 16 vCPUs, summing to 66 min.", "Our DFT code, r²SCAN DFPT permittivity and Born charges with their ground state (15 atoms, 108 k-points, 6×6×6 k-mesh for the density and further k-points of its own for the field's response): 3.5 min on 16 vCPUs (Intel Xeon).", "phonopy, phonon spectrum and thermal properties from given force constants (15 atoms): 2 s on 4 vCPUs (AMD EPYC).", "phonopy, phonon density of states from given force constants (15 atoms): 1 s on 4 vCPUs (AMD EPYC).", "phonopy, phonon dispersion from given force constants (15 atoms): 1 s on 4 vCPUs (AMD EPYC).", "Together these used 19 vCPU-hours."]}}